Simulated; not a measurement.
{"formula": "Ba2MgS3", "space_group": "Pnma", "property": "Seebeck coefficient against doping and temperature", "of": {"carriers": "electrons"}, "method": {"name": "Boltzmann equation at a constant relaxation time, on HSE06's bands with spin–orbit coupling, as our own script fitted them to its levels and r²SCAN's", "program": "The DFT code and BoltzTraP2 26.3.1", "known_error": "In our only tests with gaps over 1 eV in r²SCAN, on three oxides and TiCoSb, whose gaps reach 2.2 eV, it fell short of all 14 measured coefficients, typically by a third. Our checks add no k-points between the lines that a note describes, so a value can occasionally be off by several times what they show, above all where many bands cross near an edge, as in a supercell."}, "notes": ["Each mass is that of one parabolic band with as many electrons and the same conductivity or Seebeck coefficient.", "The values without an axis are for grains of all orientations side by side.", "While one sign of carrier conducts, the coefficient depends on how the relaxation time changes with energy, and not on its length. The second set of values has scattering in proportion to the density of states, which in doped crystals missed measurements by more, nearly always falling short, and sometimes had the wrong sign.", "The highest power factor is sought among the dopings of 10¹⁷ to 10²¹ per cm³ that give the coefficient the carriers' own sign, and leave the Fermi level within 0.5 eV of the gap.", "Doping only moves the Fermi level in the static crystal's bands, which is crude at 10²¹ per cm³. Phonon drag and polarons are left out, and whether the crystal can be so doped or so heated isn't calculated.", "The remaining notes are on the crystal's structure and ground state.", "The gap in r²SCAN+rVV10 is typically 20 to 30% too narrow, by our tests."], "structure": {"cell": {"a": 8.872, "b": 4.317, "c": 17.153}, "sites": [["Ba", "4c", 0.0823, 0.25, 0.2136], ["Ba", "4c", 0.2335, 0.25, 0.9547], ["Mg", "4c", 0.1233, 0.25, 0.6306], ["S", "4c", 0.0043, 0.25, 0.4011], ["S", "4c", 0.1785, 0.25, 0.7705], ["S", "4c", 0.3722, 0.25, 0.5722]], "relaxed_in": "r²SCAN+rVV10", "starting_structure": "a calculated one from the Open Quantum Materials Database"}, "values": {"net_doping_per_cm3": [1e+18, 1e+19, 1e+20, 1e+21], "seebeck_coefficient_microvolt_per_K": {"300 K": [-401, -210, -67, null], "600 K": [-491, -296, -122, null], "900 K": [-544, -347, -164, null]}, "seebeck_coefficient_with_scattering_by_density_of_states_microvolt_per_K": {"300 K": [-355, -169, -42, null], "600 K": [-443, -249, -83, null], "900 K": [-493, -297, -117, null]}, "seebeck_coefficient_by_axis_microvolt_per_K": {"a": {"300 K": [-400, -210, -65, null], "600 K": [-489, -294, -119, null], "900 K": [-541, -344, -160, null]}, "b": {"300 K": [-402, -211, -68, null], "600 K": [-493, -298, -125, null], "900 K": [-549, -352, -170, null]}, "c": {"300 K": [-400, -210, null, null], "600 K": [-490, -294, null, null], "900 K": [-540, -342, -156, null]}}, "conductivity_over_relaxation_time_1e18_per_ohm_m_s": {"300 K": [0.059, 0.58, 5.6, null], "600 K": [0.057, 0.57, 5.5, null], "900 K": [0.055, 0.55, 5.3, null]}, "conductivity_over_relaxation_time_by_axis_1e18_per_ohm_m_s": {"a": {"300 K": [0.056, 0.55, 5.2, null], "600 K": [0.053, 0.53, 5.1, null], "900 K": [0.051, 0.51, 4.8, null]}, "b": {"300 K": [0.078, 0.78, 7.6, null], "600 K": [0.077, 0.77, 7.5, null], "900 K": [0.075, 0.75, 7.3, null]}, "c": {"300 K": [0.042, 0.42, 4.1, null], "600 K": [0.041, 0.41, null, null], "900 K": [0.039, 0.39, 3.7, null]}}, "fermi_level_above_the_conduction_band_bottom_eV": {"300 K": [-0.06, 0.01, 0.15, null], "600 K": [-0.17, -0.04, 0.14, null], "900 K": [-0.3, -0.11, 0.11, null]}, "conductivity_mass_in_electron_masses": {"300 K": [0.48, 0.48, 0.5, null], "600 K": [0.49, 0.49, 0.51, null], "900 K": [0.51, 0.51, 0.53, null]}, "seebeck_mass_in_electron_masses": {"300 K": [0.49, 0.49, 0.49, null], "600 K": [0.49, 0.49, 0.49, null], "900 K": [0.49, 0.49, 0.5, null]}, "highest_power_factor_over_relaxation_time_1e10_W_per_m_K2_s": {"300 K": 3.0, "600 K": 8.2, "900 K": 14}, "doping_at_that_power_factor_per_cm3": {"300 K": 3e+19, "600 K": 8e+19, "900 K": 1e+20}, "seebeck_coefficient_at_that_power_factor_microvolt_per_K": {"300 K": -128, "600 K": -136, "900 K": -142}, "gap_of_these_bands_eV": 3.21}, "ground_state": {"method": "r²SCAN+rVV10", "program": "dft", "energy_above_hull_meV_per_atom": 0, "magnetic_order": "none"}, "notes_on_the_results": {"notes": ["The bands are r²SCAN's, corrected by a fit to HSE06's own levels at 35 k-points. Near the edges the fit misses a point that is left out of it by about 2 meV, on average.", "The bands have a gap of 3.21 eV, against a gap of 2.67 eV in r²SCAN with spin–orbit coupling.", "The sums count the calculated bands' states within 1.2 eV of the band edges, with BoltzTraP2's limit on the Fermi function's argument (fd._FD_XMAX) set to 60. For the second set, our script finds the mean squared velocity at each energy in bins of 0.005 meV, on up to eight randomly shifted k-meshes.", "BoltzTraP2 interpolated the bands from 342 k-points that symmetry leaves distinct, and misses further points near the edges by about 1 meV. The crystal's lattice planes lie up to 17.2 Å apart, so each k-point near a band edge was put on a line of 16 across the zone, at right angles to those planes. As a check, the sums were repeated with lines of half as many, and with a Fourier series that is smoother from one line to the next, each time with other random shifts. That changes the given tables of Seebeck coefficients and conductivities by 5% or less, with a coefficient's size taken as at least 86 μV/K and at most 500. Any that it changes by over 5%, or doesn't give, is null, as is an axis's coefficient wherever its conductivity is. So is any mass or power factor that rests on one, or itself changes by over 10%, or whose best doping isn't settled.", "A Seebeck coefficient is also null where the Fermi level would lie over 0.5 eV beyond the gap, which wasn't calculated.", "The remaining notes are on the crystal's structure and ground state.", "An estimate puts this formula's other structure higher. It rests on a stored DFT result in the DFT code's r²SCAN, shifted by a fit to the scale of the DFT code's r²SCAN+rVV10. Only the shift depends on a structure that a learned potential relaxed."]}, "run_times": {"this_property": ["r²SCAN single point (24 atoms, 16 k-points): 19 s on 4 vCPUs (AMD EPYC).", "r²SCAN single point (24 atoms, 72 k-points): 16 s on 16 vCPUs (AMD EPYC).", "r²SCAN single point with band energies (24 atoms, 16 k-points, bands at 32 k-points): 17 s on 16 vCPUs (AMD EPYC).", "r²SCAN single point with band energies (24 atoms, 16 k-points, bands at 4 k-points): 22 s on 4 vCPUs (AMD EPYC).", "r²SCAN+SOC single point with band energies, 4 runs (24 atoms, 16 k-points): from 14 s (bands at 5 k-points) to 65 s (bands at 57 k-points) on 16 vCPUs, summing to 2.2 min.", "Gaussian-process model of a hybrid's correction to the bands, 3 runs: 1 s each on 4 vCPUs (AMD EPYC), summing to 3 s.", "HSE06+SOC single point with band energies, 4 runs (24 atoms, 8 k-points, light settings): from 84 s (bands at 6 k-points) to 3.5 min (bands at 9 k-points) on 32 vCPUs (Intel Xeon), summing to 10 min.", "r²SCAN+SOC single point with band energies, 4 runs (24 atoms, 16 k-points): from 88 s (bands at 62 k-points) to 2.7 min (bands at 63 k-points) on 16 vCPUs (Intel Xeon), summing to 8.0 min.", "BoltzTraP2, band interpolation and Boltzmann transport, 3 runs (24 atoms, 26 bands): from 17 s (184 irreducible k-points) to 30 s (342 irreducible k-points) on 4 vCPUs (AMD EPYC), summing to 67 s.", "Together these used 8.3 vCPU-hours."]}}